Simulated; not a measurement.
{"material": "amorphous Ta₀.₇Y₀.₃O₂.₂ on SiGe", "family": "amorphous insulators on silicon, germanium and other cubic channels", "design": {"channel": "SiGe", "host": "Ta", "guest": "Y", "share": 0.3, "nitrogen": 0}, "what": "one periodic stack of amorphous Ta₀.₇Y₀.₃O₂.₂ and SiGe(001), with two interfaces", "formula": "Ta25Y11Ge44O95Si44", "method": "A stack is periodic, with two abrupt interfaces on SiGe(001), and has no native oxide, interlayer, hydrogen or fixed charge. The insulator has just enough extra anions to take the electrons of the faces' cut bonds. The channel is an unstrained, ordered cell of eight atoms, and not a random alloy. The insulator was melted and quenched between the faces by the learned potential PET-MAD, with every mass set to 25 u, under restraints that keep the channel whole, its back bonds free of anions, the anions apart and the film unpolarised. Then r²SCAN relaxed it for up to about eight steps at one k-point, with the channel's inner planes held, and lined up the two sides by the potentials at their atoms. The insulator's edges are medians over 6 cells of the glass alone, which PET-MAD quenched and r²SCAN relaxed. They are from PBE0 with 1/ε∞ of exact exchange, in one snapshot of PET-MAD's zero-point and 300 K vibrations. The channel's edges are HSE06's at r²SCAN's lattice, with the valence edge raised as spin–orbit coupling raises r²SCAN's. The code is our DFT code, but for the channel's lattice and spin–orbit shift and the glass's ε∞, which are VASP's.", "check_against_measurements": {"summary": "This method failed its check, against internal photoemission from one group on 12 channels and photoemission from seven groups on silicon. Between channels, a change in the insulator's conduction edge over the channel's valence edge was 0.68 eV off (root mean square), where 0.5 was allowed and predicting no change gives 0.70. A change of insulator was 0.69 eV off for electrons, against 0.64, and 0.87 for holes, against 0.92. Without silica, both were about twice as far off as predicting no change. Against internal photoemission, the conduction edges of insulators other than silica lay 0.5 eV too low on silicon, on average, and 0.5 eV too high on germanium. Barriers for holes were 0.7 eV too high on average, and Al₂O₃'s and HfO₂'s on silicon 0.9 to 2.3 eV too high. Nine of the alloy channels weren't compared, SiGe among them. The channel's gap, which the barrier for electrons subtracts, is unchecked, as are the density, the permittivity and the bonds.", "properties": {}}, "caveats": ["The potential feels no long-range field, and it sets where the ions near the interface end up, and so the interface's dipole. Melting eight pairs again in r²SCAN moved their mean barriers by up to 0.7 eV, and the standard errors leave that out.", "A stack has a gap if r²SCAN gives it over 0.3 eV at its one k-point. The others are averaged in, and the mean is unsound if they are the majority.", "By our own rule, a cell is partly crystallised if its cations' strongest Bragg peak is over half a perfect crystal's. Glassy ones have 0.15 to 0.4 of it, and some lie between.", "The hybrid's gaps of these glasses can miss those of real films by about 2 eV either way. Silica's is 9.9 eV against a measured 8.9 (Afanas'ev and Stesmans, 2000)."], "this_stack": {"electron_barrier_ev": 1.443, "hole_barrier_ev": 3.529, "r2scan_gap_at_one_k_point_ev": 0.314}, "mean_of_all_stacks": {"electron_barrier_ev": 1.37, "hole_barrier_ev": 3.604, "percent_with_a_gap": 100.0}, "partly_crystallised": false, "strongest_bragg_peak_of_the_cations": 0.222, "mean_atom_of_the_channel_faces": {"bonds_to_insulator_anions": 2.062, "bonds_to_insulator_cations": 0.0, "bonds_along_the_face": 0.0, "share_with_under_four_bonds": 0.062}, "largest_force_left_ev_angstrom": 0.042, "quench_ps": 14.1, "structure_from_learned_potential": {"lattice_angstrom": [[11.106, 0.0, 0.0], [0.0, 11.106, 0.0], [0.0, 0.0, 31.923]], "sites_fractional": [["Si", 0.9854, 0.9837, 0.4371], ["Ge", 0.2804, 0.2652, 0.4288], ["Si", 0.067, 0.5034, 0.4582], ["Ge", 0.2287, 0.7349, 0.429], ["Si", 0.534, 0.0036, 0.4345], ["Ge", 0.719, 0.2327, 0.4377], ["Si", 0.4901, 0.4639, 0.4384], ["Ge", 0.786, 0.7497, 0.4336], ["Si", 0.1231, 0.3857, 0.3965], ["Ge", 0.3934, 0.1149, 0.3906], ["Si", 0.1181, 0.8826, 0.3899], ["Ge", 0.3864, 0.6135, 0.3939], ["Si", 0.6174, 0.3691, 0.3892], ["Ge", 0.8783, 0.1295, 0.396], ["Si", 0.6355, 0.866, 0.392], ["Ge", 0.9028, 0.6004, 0.3926], ["Si", 0.0038, 0.2544, 0.3517], ["Ge", 0.2498, 0.0031, 0.3484], ["Si", 0.0001, 0.7475, 0.3481], ["Ge", 0.2468, 0.5025, 0.3491], ["Si", 0.5027, 0.2466, 0.346], ["Ge", 0.7521, 0.0023, 0.3492], ["Si", 0.5041, 0.7477, 0.3497], ["Ge", 0.7486, 0.5026, 0.3492], ["Si", 0.1223, 0.125, 0.3044], ["Ge", 0.3778, 0.375, 0.3044], ["Si", 0.1223, 0.625, 0.3044], ["Ge", 0.3778, 0.875, 0.3044], ["Si", 0.6223, 0.125, 0.3044], ["Ge", 0.8778, 0.375, 0.3044], ["Si", 0.6223, 0.625, 0.3044], ["Ge", 0.8778, 0.875, 0.3044], ["Si", 0.0027, 0.0, 0.2609], ["Ge", 0.2472, 0.25, 0.2609], ["Si", 0.0027, 0.5, 0.2609], ["Ge", 0.2472, 0.75, 0.2609], ["Si", 0.5027, 0.0, 0.2609], ["Ge", 0.7472, 0.25, 0.2609], ["Si", 0.5027, 0.5, 0.2609], ["Ge", 0.7472, 0.75, 0.2609], ["Si", 0.1223, 0.375, 0.2174], ["Ge", 0.3778, 0.125, 0.2174], ["Si", 0.1223, 0.875, 0.2174], ["Ge", 0.3778, 0.625, 0.2174], ["Si", 0.6223, 0.375, 0.2174], ["Ge", 0.8778, 0.125, 0.2174], ["Si", 0.6223, 0.875, 0.2174], ["Ge", 0.8778, 0.625, 0.2174], ["Si", 0.0027, 0.25, 0.1739], ["Ge", 0.2472, 0.0, 0.1739], ["Si", 0.0027, 0.75, 0.1739], ["Ge", 0.2472, 0.5, 0.1739], ["Si", 0.5027, 0.25, 0.1739], ["Ge", 0.7472, 0.0, 0.1739], ["Si", 0.5027, 0.75, 0.1739], ["Ge", 0.7472, 0.5, 0.1739], ["Si", 0.1223, 0.125, 0.1305], ["Ge", 0.3778, 0.375, 0.1305], ["Si", 0.1223, 0.625, 0.1305], ["Ge", 0.3778, 0.875, 0.1305], ["Si", 0.6223, 0.125, 0.1305], ["Ge", 0.8778, 0.375, 0.1305], ["Si", 0.6223, 0.625, 0.1305], ["Ge", 0.8778, 0.875, 0.1305], ["Si", 0.01, 0.9982, 0.0866], ["Ge", 0.2531, 0.2452, 0.0858], ["Si", 0.0027, 0.5025, 0.0872], ["Ge", 0.2465, 0.751, 0.0863], ["Si", 0.5062, 0.0003, 0.0877], ["Ge", 0.7431, 0.2479, 0.0861], ["Si", 0.5055, 0.4982, 0.0848], ["Ge", 0.7506, 0.7443, 0.087], ["Si", 0.1265, 0.3782, 0.0457], ["Ge", 0.4056, 0.1403, 0.0428], ["Si", 0.13, 0.8805, 0.0402], ["Ge", 0.3822, 0.631, 0.0432], ["Si", 0.6068, 0.3567, 0.0399], ["Ge", 0.8918, 0.1303, 0.0449], ["Si", 0.6261, 0.8708, 0.0454], ["Ge", 0.8792, 0.6253, 0.0417], ["Si", 0.9933, 0.2754, 0.0022], ["Ge", 0.2939, 0.9926, 0.0014], ["Si", 0.0206, 0.7375, 0.9991], ["Ge", 0.2338, 0.5207, 0.0015], ["Si", 0.4644, 0.2936, 0.9787], ["Ge", 0.756, 0.0036, 0.0074], ["Si", 0.4894, 0.7707, 0.0], ["Ge", 0.7661, 0.4649, 0.0039], ["O", 0.1019, 0.652, 0.4535], ["O", 0.5335, 0.4566, 0.6706], ["O", 0.5094, 0.8947, 0.5582], ["Ta", 0.81, 0.5052, 0.7799], ["O", 0.8314, 0.2747, 0.9034], ["O", 0.9591, 0.6565, 0.6494], ["O", 0.0529, 0.9179, 0.6492], ["O", 0.7778, 0.0455, 0.7563], ["Y", 0.5499, 0.9872, 0.924], ["O", 0.1424, 0.2469, 0.5464], ["O", 0.5111, 0.0464, 0.7929], ["O", 0.866, 0.7968, 0.5881], ["Ta", 0.6497, 0.3864, 0.7115], ["O", 0.923, 0.5461, 0.9081], ["Y", 0.2295, 0.0606, 0.7574], ["O", 0.3316, 0.7181, 0.5518], ["O", 0.3184, 0.3403, 0.6649], ["O", 0.4887, 0.4343, 0.9656], ["O", 0.4438, 0.4751, 0.5868], ["O", 0.1852, 0.115, 0.8817], ["O", 0.8145, 0.445, 0.8382], ["O", 0.9042, 0.3004, 0.7675], ["O", 0.2987, 0.0122, 0.5272], ["O", 0.0003, 0.3889, 0.6912], ["O", 0.5183, 0.8082, 0.7962], ["Y", 0.6304, 0.4087, 0.6044], ["O", 0.2874, 0.4483, 0.8277], ["Ta", 0.2431, 0.4793, 0.8884], ["O", 0.1365, 0.6059, 0.8759], ["O", 0.2889, 0.1572, 0.6157], ["O", 0.7692, 0.507, 0.7202], ["Ta", 0.4609, 0.796, 0.7401], ["O", 0.8833, 0.7527, 0.8617], ["O", 0.4433, 0.078, 0.8749], ["O", 0.9464, 0.4902, 0.4845], ["O", 0.326, 0.8838, 0.7433], ["O", 0.1804, 0.4891, 0.494], ["O", 0.1256, 0.6395, 0.998], ["Ta", 0.0584, 0.3742, 0.7429], ["Ta", 0.3902, 0.8753, 0.5207], ["O", 0.2331, 0.4254, 0.7402], ["Ta", 0.3735, 0.4812, 0.6988], ["O", 0.4197, 0.8902, 0.9794], ["O", 0.6717, 0.0004, 0.62], ["Ta", 0.5047, 0.2594, 0.8801], ["O", 0.3468, 0.3075, 0.897], ["O", 0.7773, 0.0118, 0.5333], ["O", 0.4809, 0.7067, 0.6235], ["Y", 0.6964, 0.0373, 0.6921], ["O", 0.0416, 0.028, 0.7951], ["Ta", 0.9259, 0.2664, 0.6495], ["O", 0.411, 0.5566, 0.8921], ["O", 0.7728, 0.7128, 0.4885], ["Y", 0.1839, 0.3359, 0.6051], ["O", 0.7472, 0.3443, 0.6591], ["Ta", 0.3398, 0.3384, 0.7873], ["O", 0.8852, 0.1553, 0.6971], ["O", 0.9907, 0.3929, 0.6117], ["O", 0.8875, 0.3661, 0.9879], ["Ta", 0.5487, 0.5536, 0.9242], ["O", 0.3885, 0.366, 0.4534], ["O", 0.467, 0.4046, 0.7428], ["Y", 0.9462, 0.5723, 0.5884], ["O", 0.0847, 0.1977, 0.7395], ["Ta", 0.1062, 0.9939, 0.8528], ["O", 0.8554, 0.1723, 0.6048], ["Ta", 0.3632, 0.6103, 0.6021], ["O", 0.4702, 0.9197, 0.4709], ["Ta", 0.7243, 0.103, 0.578], ["O", 0.028, 0.0163, 0.486], ["O", 0.9632, 0.04, 0.8823], ["Y", 0.4925, 0.902, 0.6283], ["Ta", 0.1745, 0.0183, 0.6231], ["O", 0.1064, 0.8443, 0.8777], ["Ta", 0.0013, 0.701, 0.8955], ["O", 0.0965, 0.0141, 0.5693], ["O", 0.9866, 0.5077, 0.7714], ["O", 0.2589, 0.0549, 0.9526], ["O", 0.6774, 0.3866, 0.7747], ["O", 0.7189, 0.0369, 0.9569], ["Ta", 0.2121, 0.2163, 0.9301], ["O", 0.6369, 0.2192, 0.7205], ["O", 0.2387, 0.2188, 0.802], ["Y", 0.6487, 0.1913, 0.7906], ["O", 0.0397, 0.7051, 0.5367], ["O", 0.0701, 0.2138, 0.965], ["Ta", 0.7946, 0.4401, 0.8955], ["O", 0.748, 0.651, 0.7933], ["O", 0.2897, 0.5694, 0.6541], ["O", 0.841, 0.1479, 0.8206], ["O", 0.4965, 0.087, 0.6648], ["O", 0.7498, 0.3098, 0.483], ["O", 0.7658, 0.5072, 0.5685], ["Y", 0.8861, 0.8539, 0.5222], ["Ta", 0.4373, 0.9521, 0.8321], ["O", 0.6227, 0.2349, 0.5736], ["O", 0.605, 0.3946, 0.8925], ["O", 0.3168, 0.2784, 0.9765], ["O", 0.6477, 0.1781, 0.8626], ["O", 0.8079, 0.8738, 0.6804], ["Ta", 0.3559, 0.1683, 0.6752], ["O", 0.1914, 0.5505, 0.5752], ["Ta", 0.9238, 0.1322, 0.7608], ["O", 0.6207, 0.107, 0.4536], ["O", 0.3602, 0.1973, 0.7339], ["O", 0.9786, 0.7675, 0.9513], ["O", 0.1333, 0.3527, 0.9006], ["O", 0.2682, 0.9592, 0.8224], ["Y", 0.6889, 0.7687, 0.8457], ["O", 0.2132, 0.1756, 0.469], ["O", 0.4139, 0.6388, 0.7236], ["O", 0.7213, 0.9645, 0.8782], ["O", 0.2706, 0.7683, 0.4841], ["Ta", 0.8105, 0.1116, 0.8763], ["O", 0.8881, 0.8773, 0.4494], ["O", 0.7182, 0.4982, 0.952], ["Y", 0.754, 0.4992, 0.499], ["O", 0.2966, 0.9088, 0.6154], ["O", 0.4785, 0.288, 0.8206], ["Ta", 0.1533, 0.105, 0.5188], ["O", 0.5101, 0.8533, 0.8749], ["O", 0.5435, 0.696, 0.9604], ["Ta", 0.9183, 0.8161, 0.6435], ["O", 0.251, 0.5092, 0.9474], ["O", 0.0742, 0.1885, 0.6399], ["O", 0.2369, 0.05, 0.685], ["O", 0.555, 0.8718, 0.6999], ["O", 0.5222, 0.2016, 0.943], ["O", 0.5694, 0.5238, 0.4741], ["Ta", 0.1858, 0.6403, 0.522], ["O", 0.6695, 0.6109, 0.8861]]}, "structure_after_r2scan": {"lattice_angstrom": [[11.106, 0.0, 0.0], [0.0, 11.106, 0.0], [0.0, 0.0, 31.923]], "sites_fractional": [["Si", 0.98, 0.9829, 0.4354], ["Ge", 0.2812, 0.2652, 0.429], ["Si", 0.0618, 0.502, 0.4563], ["Ge", 0.2231, 0.735, 0.4277], ["Si", 0.5312, 0.0036, 0.433], ["Ge", 0.7153, 0.2334, 0.4364], ["Si", 0.4874, 0.4659, 0.4363], ["Ge", 0.7843, 0.7485, 0.4325], ["Si", 0.1245, 0.3819, 0.397], ["Ge", 0.3901, 0.1146, 0.3903], ["Si", 0.1149, 0.8816, 0.3893], ["Ge", 0.3822, 0.6168, 0.3942], ["Si", 0.615, 0.3681, 0.3883], ["Ge", 0.8757, 0.1317, 0.3959], ["Si", 0.6335, 0.8641, 0.3918], ["Ge", 0.9007, 0.5977, 0.3922], ["Si", 0.0033, 0.2542, 0.3512], ["Ge", 0.2481, 0.0014, 0.3477], ["Si", 0.9965, 0.7455, 0.3475], ["Ge", 0.2456, 0.501, 0.349], ["Si", 0.5007, 0.2452, 0.3454], ["Ge", 0.7511, 0.0012, 0.349], ["Si", 0.5023, 0.7476, 0.3491], ["Ge", 0.7464, 0.5008, 0.3484], ["Si", 0.1223, 0.125, 0.3044], ["Ge", 0.3778, 0.375, 0.3044], ["Si", 0.1223, 0.625, 0.3044], ["Ge", 0.3778, 0.875, 0.3044], ["Si", 0.6223, 0.125, 0.3044], ["Ge", 0.8778, 0.375, 0.3044], ["Si", 0.6223, 0.625, 0.3044], ["Ge", 0.8778, 0.875, 0.3044], ["Si", 0.0027, 0.0, 0.2609], ["Ge", 0.2472, 0.25, 0.2609], ["Si", 0.0027, 0.5, 0.2609], ["Ge", 0.2472, 0.75, 0.2609], ["Si", 0.5027, 0.0, 0.2609], ["Ge", 0.7472, 0.25, 0.2609], ["Si", 0.5027, 0.5, 0.2609], ["Ge", 0.7472, 0.75, 0.2609], ["Si", 0.1223, 0.375, 0.2174], ["Ge", 0.3778, 0.125, 0.2174], ["Si", 0.1223, 0.875, 0.2174], ["Ge", 0.3778, 0.625, 0.2174], ["Si", 0.6223, 0.375, 0.2174], ["Ge", 0.8778, 0.125, 0.2174], ["Si", 0.6223, 0.875, 0.2174], ["Ge", 0.8778, 0.625, 0.2174], ["Si", 0.0027, 0.25, 0.1739], ["Ge", 0.2472, 0.0, 0.1739], ["Si", 0.0027, 0.75, 0.1739], ["Ge", 0.2472, 0.5, 0.1739], ["Si", 0.5027, 0.25, 0.1739], ["Ge", 0.7472, 0.0, 0.1739], ["Si", 0.5027, 0.75, 0.1739], ["Ge", 0.7472, 0.5, 0.1739], ["Si", 0.1223, 0.125, 0.1305], ["Ge", 0.3778, 0.375, 0.1305], ["Si", 0.1223, 0.625, 0.1305], ["Ge", 0.3778, 0.875, 0.1305], ["Si", 0.6223, 0.125, 0.1305], ["Ge", 0.8778, 0.375, 0.1305], ["Si", 0.6223, 0.625, 0.1305], ["Ge", 0.8778, 0.875, 0.1305], ["Si", 0.0073, 0.9988, 0.0866], ["Ge", 0.2526, 0.2454, 0.0857], ["Si", 0.0009, 0.504, 0.0873], ["Ge", 0.2442, 0.7519, 0.0864], ["Si", 0.5037, 0.002, 0.0873], ["Ge", 0.7397, 0.2496, 0.0861], ["Si", 0.5041, 0.4992, 0.0852], ["Ge", 0.7491, 0.7477, 0.0865], ["Si", 0.1254, 0.3799, 0.0456], ["Ge", 0.4001, 0.1365, 0.0412], ["Si", 0.1245, 0.8787, 0.0399], ["Ge", 0.3778, 0.6294, 0.0427], ["Si", 0.6061, 0.361, 0.0393], ["Ge", 0.8905, 0.1333, 0.0447], ["Si", 0.6228, 0.8734, 0.0434], ["Ge", 0.8774, 0.6269, 0.0414], ["Si", 0.9898, 0.2799, 0.0025], ["Ge", 0.2859, 0.9896, 0.0021], ["Si", 0.0166, 0.7367, 0.9991], ["Ge", 0.2268, 0.5238, 0.0006], ["Si", 0.461, 0.2894, 0.9817], ["Ge", 0.7524, 0.0127, 0.0051], ["Si", 0.483, 0.7707, 0.9999], ["Ge", 0.7653, 0.4677, 0.0049], ["O", 0.0964, 0.6514, 0.4521], ["O", 0.5225, 0.4525, 0.6719], ["O", 0.4963, 0.898, 0.5584], ["Ta", 0.8021, 0.5001, 0.7816], ["O", 0.8246, 0.2723, 0.9049], ["O", 0.9479, 0.6559, 0.6494], ["O", 0.0367, 0.9177, 0.6487], ["O", 0.7702, 0.044, 0.7573], ["Y", 0.5455, 0.9813, 0.9251], ["O", 0.1277, 0.2478, 0.5467], ["O", 0.5036, 0.0417, 0.7941], ["O", 0.8543, 0.7956, 0.588], ["Ta", 0.6361, 0.3824, 0.7142], ["O", 0.9198, 0.5436, 0.9104], ["Y", 0.2205, 0.0587, 0.7591], ["O", 0.3231, 0.7175, 0.5507], ["O", 0.3059, 0.3387, 0.6656], ["O", 0.483, 0.4306, 0.9651], ["O", 0.442, 0.4794, 0.5859], ["O", 0.1799, 0.1131, 0.8822], ["O", 0.8074, 0.444, 0.8401], ["O", 0.8976, 0.2985, 0.7708], ["O", 0.2866, 0.0091, 0.5261], ["O", 0.9948, 0.3841, 0.6932], ["O", 0.5056, 0.8049, 0.7964], ["Y", 0.6242, 0.4083, 0.6049], ["O", 0.2823, 0.4473, 0.8272], ["Ta", 0.2375, 0.4777, 0.8881], ["O", 0.1303, 0.6048, 0.8766], ["O", 0.2756, 0.158, 0.6165], ["O", 0.7581, 0.5013, 0.7218], ["Ta", 0.4481, 0.794, 0.7404], ["O", 0.8806, 0.7483, 0.8626], ["O", 0.4377, 0.0723, 0.8763], ["O", 0.9411, 0.4874, 0.4828], ["O", 0.3137, 0.8821, 0.7431], ["O", 0.1741, 0.4897, 0.4933], ["O", 0.1225, 0.6424, 0.9896], ["Ta", 0.0523, 0.3712, 0.7451], ["Ta", 0.3821, 0.876, 0.5192], ["O", 0.2263, 0.4231, 0.741], ["Ta", 0.3622, 0.4799, 0.6991], ["O", 0.41, 0.8872, 0.9787], ["O", 0.6591, 0.0005, 0.6209], ["Ta", 0.4998, 0.2556, 0.8827], ["O", 0.3413, 0.3043, 0.8972], ["O", 0.7697, 0.0123, 0.5343], ["O", 0.4675, 0.7099, 0.6232], ["Y", 0.6827, 0.0324, 0.6938], ["O", 0.0344, 0.0251, 0.7974], ["Ta", 0.9115, 0.2656, 0.6519], ["O", 0.4077, 0.5539, 0.8913], ["O", 0.7696, 0.7125, 0.4876], ["Y", 0.1686, 0.3333, 0.6056], ["O", 0.7378, 0.3413, 0.6603], ["Ta", 0.3363, 0.334, 0.7885], ["O", 0.8774, 0.1576, 0.6992], ["O", 0.9779, 0.3934, 0.6138], ["O", 0.8837, 0.3683, 0.9868], ["Ta", 0.5415, 0.5501, 0.9252], ["O", 0.3872, 0.3684, 0.4526], ["O", 0.4606, 0.4042, 0.7437], ["Y", 0.9382, 0.5719, 0.5883], ["O", 0.0745, 0.1948, 0.742], ["Ta", 0.101, 0.9905, 0.8551], ["O", 0.8422, 0.1708, 0.6067], ["Ta", 0.3542, 0.6097, 0.6011], ["O", 0.4639, 0.9236, 0.4701], ["Ta", 0.713, 0.1021, 0.5789], ["O", 0.0223, 0.0193, 0.4842], ["O", 0.9569, 0.037, 0.8841], ["Y", 0.478, 0.9039, 0.6282], ["Ta", 0.1573, 0.0206, 0.6235], ["O", 0.103, 0.8425, 0.8812], ["Ta", 0.9961, 0.7, 0.8979], ["O", 0.0869, 0.0155, 0.5689], ["O", 0.9772, 0.506, 0.7718], ["O", 0.2514, 0.0548, 0.9533], ["O", 0.669, 0.3804, 0.7767], ["O", 0.7219, 0.045, 0.9531], ["Ta", 0.2079, 0.2158, 0.9314], ["O", 0.6271, 0.2151, 0.7221], ["O", 0.2314, 0.2173, 0.8031], ["Y", 0.643, 0.1848, 0.7931], ["O", 0.0299, 0.7043, 0.5356], ["O", 0.0635, 0.2176, 0.9645], ["Ta", 0.7904, 0.4389, 0.8979], ["O", 0.7413, 0.6469, 0.7941], ["O", 0.2832, 0.5652, 0.6534], ["O", 0.8338, 0.1424, 0.8235], ["O", 0.4829, 0.0867, 0.6655], ["O", 0.7441, 0.3094, 0.4823], ["O", 0.7599, 0.5056, 0.5684], ["Y", 0.876, 0.8533, 0.5217], ["Ta", 0.4303, 0.9472, 0.8335], ["O", 0.6123, 0.2345, 0.5743], ["O", 0.6, 0.3904, 0.8934], ["O", 0.3111, 0.28, 0.9763], ["O", 0.6411, 0.1711, 0.8646], ["O", 0.7927, 0.8702, 0.6808], ["Ta", 0.3419, 0.1672, 0.676], ["O", 0.1832, 0.5515, 0.5748], ["Ta", 0.9158, 0.1301, 0.7648], ["O", 0.6185, 0.1066, 0.4519], ["O", 0.3505, 0.1979, 0.7349], ["O", 0.9635, 0.7712, 0.9526], ["O", 0.1288, 0.3511, 0.8993], ["O", 0.2612, 0.9549, 0.8235], ["Y", 0.684, 0.7632, 0.8471], ["O", 0.213, 0.1803, 0.4706], ["O", 0.4006, 0.6372, 0.7235], ["O", 0.7158, 0.9566, 0.8787], ["O", 0.2638, 0.7683, 0.4829], ["Ta", 0.8029, 0.1056, 0.8804], ["O", 0.8832, 0.8777, 0.4487], ["O", 0.7126, 0.4978, 0.9529], ["Y", 0.7491, 0.4976, 0.4983], ["O", 0.2819, 0.9124, 0.6171], ["O", 0.4725, 0.2818, 0.8221], ["Ta", 0.1436, 0.1075, 0.518], ["O", 0.5047, 0.8486, 0.8758], ["O", 0.5361, 0.6964, 0.9598], ["Ta", 0.9036, 0.8143, 0.6437], ["O", 0.251, 0.5043, 0.9469], ["O", 0.0595, 0.1854, 0.6393], ["O", 0.221, 0.0522, 0.6865], ["O", 0.5416, 0.8716, 0.7004], ["O", 0.5153, 0.1981, 0.9441], ["O", 0.5683, 0.5259, 0.4718], ["Ta", 0.177, 0.6409, 0.5206], ["O", 0.665, 0.6055, 0.8869]]}, "definitions": "The barrier for holes is the channel's valence edge less the insulator's, and that for electrons is the insulator's conduction edge less the channel's. By our own rule, the glass's valence edge passes over one filled level for every 20 anions, which in oxides usually puts it 0.2 to 0.7 eV under the highest, and with nitrogen can put it further. Its conduction edge passes over up to as many empty levels that are spread over fewer than ten atoms.", "run_times": ["r²SCAN and HSE06 on the channel's crystal in our DFT code (8 atoms): 40 s on 16 vCPUs (AMD EPYC).", "melt, quench and vibrations of the glass with PET-MAD, 6 runs (96 atoms): 1,650 to 1,811 s each on 4 vCPUs (AMD EPYC).", "r²SCAN relaxation of the glass in our DFT code, 6 runs (96 atoms): 253 to 549 s each on 16 vCPUs (AMD EPYC, Intel Xeon).", "levels of the glass in our DFT code, once with HSE06 and twice with dielectric-dependent PBE0, 6 runs (96 atoms): 205 to 773 s each on 16 vCPUs (AMD EPYC, Intel Xeon).", "melt and quench of the insulator on the channel with PET-MAD, 10 runs (219 atoms): 651 to 1,032 s each on 16 vCPUs (AMD EPYC, Intel Xeon).", "r²SCAN relaxation of the stack in our DFT code, 10 runs (219 atoms): 188 to 1,100 s each on 16 vCPUs (AMD EPYC, Intel Xeon)."]}